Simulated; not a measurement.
{"formula": "Y3RhAg2In3", "space_group": "P-62m", "property": "electric field gradients and quadrupole couplings", "method": {"name": "r²SCAN", "program": "dft", "known_error": "In our tests on 74 crystals, 83 quadrupole couplings of various elements lay typically 10% from the measured ones, and within 25% four times in five, though small ones can be far off."}, "notes": ["The gradients are for atoms at rest. Vzz is the tensor's principal value of largest size. A coupling is the size of eQVzz/h, for the isotope's tabulated quadrupole moment Q (Stone, IAEA, INDC(NDS)-0833, 2021).", "Spin–orbit coupling is left out, which can move the gradients at and beside In. In our tests it moved some heavy elements' by next to nothing, and Bi's in Bi₂Se₃ by over half."], "caution": "Some of these results are doubtful; see the notes after them.", "structure": {"cell": {"a": 7.734, "c": 3.907}, "sites": [["Y", "3f", 0.3954, 0, 0], ["Rh", "1a", 0, 0, 0], ["Ag", "2d", "1/3", "2/3", 0.5], ["In", "3g", 0.7451, 0, 0.5]], "relaxed_in": "r²SCAN", "starting_structure": "a calculated one from the Open Quantum Materials Database"}, "values": {"sites": {"Y": {"Vzz_1e21_V_per_m2": 1.25, "asymmetry": 0.68}, "Rh": {"Vzz_1e21_V_per_m2": 5.55, "asymmetry": 0.0}, "Ag": {"Vzz_1e21_V_per_m2": 9.52, "asymmetry": 0.0}, "In": {"Vzz_1e21_V_per_m2": -2.91, "asymmetry": 0.48, "Vzz_axis": "at right angles to c", "isotope": "115In", "quadrupole_coupling_size_MHz": 54.3, "highest_NQR_line_MHz": 8.89}}}, "ground_state": {"method": "r²SCAN", "program": "dft", "energy_above_hull_meV_per_atom": 12, "magnetic_order": "none"}, "notes_on_the_results": {"notes": ["At In, a coarser mesh of k-points changes the gradient by 6%.", "By Löwdin's projections, In's p orbital along the axis of Vzz holds 0.92 electrons, and the two across it 0.79 each on average. These counts move charge from anions to cations, so they compare only between sites with like neighbours, and to about 0.03 electron. In our tests an imbalance of under 0.2 electron followed the gradient poorly.", "At Y, Rh and Ag, a coarser mesh of k-points may change the gradient by up to a quarter, or by 0.04 × 10²¹ V/m² where it is small."]}, "run_times": {"this_property": ["r²SCAN single point with electric field gradients (9 atoms, 2,541 k-points): 23 s on 16 vCPUs (AMD EPYC).", "r²SCAN single point with electric field gradients (9 atoms, 1,296 k-points): 51 s on 4 vCPUs (AMD EPYC).", "r²SCAN single point (9 atoms, 637 k-points): 37 s on 4 vCPUs (AMD EPYC).", "Together these used 12 vCPU-minutes."]}}